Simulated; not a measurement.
{"series": "Ions by the loss of F from CF₃₋ₙClₙ, in the gas", "what_changes": "the number of F ligands that Cl replaces, n", "about": "These values are gathered from the members' own records, and the series may have further members that aren't given here. A pair of members is compared in the methods that have both. The methods disagree on it if two put it in opposite orders, each by more than any stated margin, and it's otherwise too close to tell if one is within that margin. Signs are counted likewise. A percentage is null where the mean size is within the margin. Agreement between methods doesn't show that they're right.", "quantities": [{"quantity": "the threshold at 0 K of dissociative attachment, with the electron on what is lost, in eV", "methods_and_checks": ["A threshold is the least energy that an electron has to bring for the parts at rest, with no barrier or resonance calculated, and a negative one means that the step gives out energy. Single points in PySCF, in a triple-zeta basis with diffuse functions (quadruple zeta for CCSD(T)), on ωB97X-D3(BJ) structures, with a shared spin–orbit shift and, unless the value is vertical, zero-point energy. A member may never have been made. Each ion has the lowest form that any start reached. Other isomers weren't searched for, and may lie lower. Thresholds of attachment aren't checked against measurements."], "members": [{"member": "e⁻ + CF3 → CF2 + F⁻", "ωB97M-V": 0.2, "PBE0-D3(BJ)": 0.64, "r²SCAN-D4": 0.69, "B2GP-PLYP-D3(BJ)": 0.31, "CCSD(T)": 0.2}, {"member": "e⁻ + CF2Cl → CFCl + F⁻", "ωB97M-V": 0.58, "PBE0-D3(BJ)": 0.95, "r²SCAN-D4": 0.96, "B2GP-PLYP-D3(BJ)": 0.65, "CCSD(T)": 0.54}, {"member": "e⁻ + CFCl2 → CCl2 + F⁻", "ωB97M-V": 0.81, "PBE0-D3(BJ)": 1.12, "r²SCAN-D4": 1.11, "B2GP-PLYP-D3(BJ)": 0.83, "CCSD(T)": 0.73}], "agreement": {"margin": 0.05, "all methods": {"on_each_member's_sign": {"agree": 3, "disagree": 0}, "on_each_pair's_order": {"agree": 3, "disagree": 0}}, "PBE0-D3(BJ) against ωB97M-V": {"on_each_member's_sign": {"agree": 3, "disagree": 0}, "on_each_pair's_order": {"agree": 3, "disagree": 0}, "mean_difference": 0.373, "mean_absolute_difference_as_percent_of_the_mean_size": 70.4, "mean_absolute_difference_in_changes_between_members_as_percent_of_their_mean_size": 21.3}, "r²SCAN-D4 against ωB97M-V": {"on_each_member's_sign": {"agree": 3, "disagree": 0}, "on_each_pair's_order": {"agree": 3, "disagree": 0}, "mean_difference": 0.39, "mean_absolute_difference_as_percent_of_the_mean_size": 73.6, "mean_absolute_difference_in_changes_between_members_as_percent_of_their_mean_size": 31.1}, "B2GP-PLYP-D3(BJ) against ωB97M-V": {"on_each_member's_sign": {"agree": 3, "disagree": 0}, "on_each_pair's_order": {"agree": 3, "disagree": 0}, "mean_difference": 0.0667, "mean_absolute_difference_as_percent_of_the_mean_size": 12.6, "mean_absolute_difference_in_changes_between_members_as_percent_of_their_mean_size": 14.8}, "CCSD(T) against ωB97M-V": {"on_each_member's_sign": {"agree": 3, "disagree": 0}, "on_each_pair's_order": {"agree": 3, "disagree": 0}, "mean_difference": -0.04, "mean_absolute_difference_as_percent_of_the_mean_size": 7.5, "mean_absolute_difference_in_changes_between_members_as_percent_of_their_mean_size": 13.1}}}, {"quantity": "the threshold at 0 K of dissociative ionisation, in eV", "methods_and_checks": ["A threshold is the least energy that an electron has to bring for the parts at rest, with no barrier or resonance calculated, and a negative one means that the step gives out energy. Single points in PySCF, in a triple-zeta basis with diffuse functions (quadruple zeta for CCSD(T)), on ωB97X-D3(BJ) structures, with a shared spin–orbit shift and, unless the value is vertical, zero-point energy. A member may never have been made. Each ion has the lowest form that any start reached. Other isomers weren't searched for, and may lie lower. The check that follows covers only the members that are marked as within it. On 16 measured thresholds of dissociative ionisation (of halomethanes, three hydrides and three carbonyls), ωB97M-V is off by a mean of 0.25 eV (2.1%), which passes the limit of 3% that was set beforehand, as do its trends."], "members": [{"member": "e⁻ + CF3 → CF2⁺ + F + 2 e⁻", "ωB97M-V": 14.93, "PBE0-D3(BJ)": 14.99, "r²SCAN-D4": 15.0, "B2GP-PLYP-D3(BJ)": 14.91, "CCSD(T)": 14.96}, {"member": "e⁻ + CF2Cl → CFCl⁺ + F + 2 e⁻", "ωB97M-V": 14.04, "PBE0-D3(BJ)": 14.07, "r²SCAN-D4": 14.08, "B2GP-PLYP-D3(BJ)": 13.99, "CCSD(T)": 14.05}, {"member": "e⁻ + CFCl2 → CCl2⁺ + F + 2 e⁻", "ωB97M-V": 13.31, "PBE0-D3(BJ)": 13.31, "r²SCAN-D4": 13.3, "B2GP-PLYP-D3(BJ)": 13.21, "CCSD(T)": 13.31}], "agreement": {"margin": 0.05, "all methods": {"on_each_member's_sign": {"agree": 3, "disagree": 0}, "on_each_pair's_order": {"agree": 3, "disagree": 0}}, "PBE0-D3(BJ) against ωB97M-V": {"on_each_member's_sign": {"agree": 3, "disagree": 0}, "on_each_pair's_order": {"agree": 3, "disagree": 0}, "mean_difference": 0.03, "mean_absolute_difference_as_percent_of_the_mean_size": 0.2, "mean_absolute_difference_in_changes_between_members_as_percent_of_their_mean_size": 3.7}, "r²SCAN-D4 against ωB97M-V": {"on_each_member's_sign": {"agree": 3, "disagree": 0}, "on_each_pair's_order": {"agree": 3, "disagree": 0}, "mean_difference": 0.0333, "mean_absolute_difference_as_percent_of_the_mean_size": 0.3, "mean_absolute_difference_in_changes_between_members_as_percent_of_their_mean_size": 4.9}, "B2GP-PLYP-D3(BJ) against ωB97M-V": {"on_each_member's_sign": {"agree": 3, "disagree": 0}, "on_each_pair's_order": {"agree": 3, "disagree": 0}, "mean_difference": -0.0567, "mean_absolute_difference_as_percent_of_the_mean_size": 0.4, "mean_absolute_difference_in_changes_between_members_as_percent_of_their_mean_size": 4.9}, "CCSD(T) against ωB97M-V": {"on_each_member's_sign": {"agree": 3, "disagree": 0}, "on_each_pair's_order": {"agree": 3, "disagree": 0}, "mean_difference": 0.0133, "mean_absolute_difference_as_percent_of_the_mean_size": 0.1, "mean_absolute_difference_in_changes_between_members_as_percent_of_their_mean_size": 1.9}}}, {"quantity": "the threshold at 0 K of dissociative attachment, with the electron on what remains, in eV", "methods_and_checks": ["A threshold is the least energy that an electron has to bring for the parts at rest, with no barrier or resonance calculated, and a negative one means that the step gives out energy. Single points in PySCF, in a triple-zeta basis with diffuse functions (quadruple zeta for CCSD(T)), on ωB97X-D3(BJ) structures, with a shared spin–orbit shift and, unless the value is vertical, zero-point energy. A member may never have been made. Each ion has the lowest form that any start reached. Other isomers weren't searched for, and may lie lower. Thresholds of attachment aren't checked against measurements."], "members": [{"member": "e⁻ + CF3 → CF2⁻ + F", "ωB97M-V": 3.38, "PBE0-D3(BJ)": 3.54, "r²SCAN-D4": 3.54, "B2GP-PLYP-D3(BJ)": 3.42, "CCSD(T)": 3.41}, {"member": "e⁻ + CF2Cl → CFCl⁻ + F", "ωB97M-V": 2.93, "PBE0-D3(BJ)": 3.02, "r²SCAN-D4": 3.0, "B2GP-PLYP-D3(BJ)": 2.91, "CCSD(T)": 2.89}, {"member": "e⁻ + CFCl2 → CCl2⁻ + F", "ωB97M-V": 2.62, "PBE0-D3(BJ)": 2.66, "r²SCAN-D4": 2.62, "B2GP-PLYP-D3(BJ)": 2.57, "CCSD(T)": 2.51}], "agreement": {"margin": 0.05, "all methods": {"on_each_member's_sign": {"agree": 3, "disagree": 0}, "on_each_pair's_order": {"agree": 3, "disagree": 0}}, "PBE0-D3(BJ) against ωB97M-V": {"on_each_member's_sign": {"agree": 3, "disagree": 0}, "on_each_pair's_order": {"agree": 3, "disagree": 0}, "mean_difference": 0.0967, "mean_absolute_difference_as_percent_of_the_mean_size": 3.2, "mean_absolute_difference_in_changes_between_members_as_percent_of_their_mean_size": 15.8}, "r²SCAN-D4 against ωB97M-V": {"on_each_member's_sign": {"agree": 3, "disagree": 0}, "on_each_pair's_order": {"agree": 3, "disagree": 0}, "mean_difference": 0.0767, "mean_absolute_difference_as_percent_of_the_mean_size": 2.6, "mean_absolute_difference_in_changes_between_members_as_percent_of_their_mean_size": 21.1}, "B2GP-PLYP-D3(BJ) against ωB97M-V": {"on_each_member's_sign": {"agree": 3, "disagree": 0}, "on_each_pair's_order": {"agree": 3, "disagree": 0}, "mean_difference": -0.01, "mean_absolute_difference_as_percent_of_the_mean_size": 1.2, "mean_absolute_difference_in_changes_between_members_as_percent_of_their_mean_size": 11.8}, "CCSD(T) against ωB97M-V": {"on_each_member's_sign": {"agree": 3, "disagree": 0}, "on_each_pair's_order": {"agree": 3, "disagree": 0}, "mean_difference": -0.04, "mean_absolute_difference_as_percent_of_the_mean_size": 2.0, "mean_absolute_difference_in_changes_between_members_as_percent_of_their_mean_size": 18.4}}}]}